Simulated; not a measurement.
{"formula": "W2MoTe4S2", "space_group": "P3m1", "property": "relaxed structure and formation energy", "method": {"name": "r²SCAN+rVV10", "program": "our DFT code", "known_error": "On layered crystals in our tests, it missed measured formation enthalpies by 0.08 eV per atom and volumes by 1.9% on average. Its competing phases and elements may have used any of our builds. Put on one zero, their energies agreed within 0.13 meV per atom in nine of ten, but about one magnetic run in fifty ended in another state."}, "notes": ["The values with spin–orbit coupling rest on a further run, with no atom moved. All the others leave it out. In our tests on six compounds, our DFT code and VASP differed by 0.01 eV per atom on average in the coupling's effect on the formation energy.", "The hull is built from a list of measured and predicted phases of these elements, in the same method. Most of those were relaxed by a learned potential and then loosely by DFT, which in a few left the potential's cell as it was.", "In our tests the cohesive energies of 22 transition metals missed by 0.4 eV per atom on average, and a compound carries its elements' errors in proportion.", "A label such as W1 counts that element's sites, in the structure's order.", "The formation energy is relative to bcc W, bcc Mo, trigonal Te and orthorhombic S₈."], "caution": "Some of these results are doubtful; see the notes after them.", "structure": {"cell": {"a": 3.398, "c": 21.183}, "sites": [["W", "1a", 0, 0, 0], ["W", "1b", "1/3", "2/3", 0.3138], ["Mo", "1a", 0, 0, 0.6559], ["Te", "1a", 0, 0, 0.2261], ["Te", "1a", 0, 0, 0.4015], ["Te", "1b", "1/3", "2/3", 0.5685], ["Te", "1b", "1/3", "2/3", 0.7433], ["S", "1b", "1/3", "2/3", 0.0705], ["S", "1b", "1/3", "2/3", 0.9296]], "relaxed_in": "r²SCAN+rVV10", "before_relaxation": {"source": "a calculated one from the Alexandria database", "space_group": "P3m1", "cell": {"a": 3.418, "c": 22.936}, "sites": [["W", "1a", 0, 0, 0], ["W", "1b", "1/3", "2/3", 0.3155], ["Mo", "1a", 0, 0, 0.6487], ["Te", "1a", 0, 0, 0.2338], ["Te", "1a", 0, 0, 0.3973], ["Te", "1b", "1/3", "2/3", 0.5673], ["Te", "1b", "1/3", "2/3", 0.73], ["S", "1b", "1/3", "2/3", 0.0654], ["S", "1b", "1/3", "2/3", 0.9346]]}}, "values": {"formation_energy_eV_per_atom": -0.344, "energy_above_hull_meV_per_atom": 102, "cohesive_energy_eV_per_atom": 4.67, "band_gap_eV": 0.0, "states_at_fermi_level_per_eV_per_atom": 0.06, "unenhanced_sommerfeld_coefficient_mJ_per_K2_per_mol_of_atoms": 0.13, "density_g_per_cm3": 8.14, "volume_Å3_per_atom": 23.53, "magnetic_order": "none", "formation_energy_with_spin_orbit_eV_per_atom": -0.323, "band_gap_with_spin_orbit_eV": 0.0, "states_at_fermi_level_with_spin_orbit_per_eV_per_atom": 0.06, "dimensions_of_bonding": 2, "is_polar": true, "nearest_neighbours_Å": {"W–S": 2.46, "Mo–Te": 2.7, "W–Te": 2.7}, "neighbours": {"W1": "6 S (3 at 2.46 and 3 at 2.47 Å) and 6 W at 3.40 Å [WS₆ trigonal prism]", "W2": "6 Te at 2.70 Å and 6 W at 3.40 Å [WTe₆ trigonal prism]", "Mo": "6 Te at 2.70 Å [MoTe₆ trigonal prism]", "Te1 and Te2": "3 W at 2.70 Å", "Te3 and Te4": "3 Mo at 2.70 Å", "S1 and S2": "3 W at 2.46 to 2.47 Å"}, "shortest_distances_of_other_pairs_Å": {"Mo–Mo": 3.4}, "lowest_mixture_of_other_formulas": [{"formula": "MoTe2", "space_group": "P6_3/mmc", "share_of_atoms": 0.333, "formation_energy_eV_per_atom": -0.306, "structure_is_from": "the Materials Project"}, {"formula": "WS2", "space_group": "P6_3/mmc", "share_of_atoms": 0.333, "formation_energy_eV_per_atom": -0.916, "structure_is_from": "the Materials Project"}, {"formula": "WTe2", "space_group": "Pmn2_1", "share_of_atoms": 0.333, "formation_energy_eV_per_atom": -0.115, "structure_is_from": "the Materials Project"}], "energy_above_that_mixture_meV_per_atom": 102}, "notes_on_the_results": {"notes": ["DFT reaches this structure both by itself and after a learned potential has taken the relaxation's first steps. No distortion of lower symmetry was looked for, except any that an order of spins or orbitals brings, so the crystal may be unstable against one.", "The states at the Fermi level are averaged over about 0.1 eV. Its bands overlap so little that this average may be what gives it most of them, so they and the Sommerfeld coefficient are only rough.", "Through its 6 S, W1 shares edges with 6 W. Through its 6 Te, W2 shares edges with 6 W. Through its 6 Te, Mo shares edges with 6 Mo.", "The strongest bonds, judged by their lengths, form layers, and the shortest contact between those is Te–S at 3.84 Å.", "No lower state came from starting with parallel spins.", "Any gap is under 0.05 eV, as the valence and conduction bands touch or nearly do. They are at most 0.01 eV apart.", "With spin–orbit coupling it has no gap, as the valence and conduction bands touch. Without it there is none, as they touch.", "Its bands, in r²SCAN+rVV10, touch or overlap only slightly, and that functional can close a real gap."]}, "run_times": {"relaxation_and_ground_state": ["The learned potential PET-MAD, first guess at the structure, which DFT may not use (9 atoms): 11 s on 4 vCPUs (Intel Xeon).", "Our DFT code, r²SCAN+rVV10 single point, 6 runs (9 atoms): from 18 s to 51 s (both of those: 225 k-points, spin-polarised, light settings) on 4 vCPUs, summing to 2.7 min.", "Our DFT code, r²SCAN+rVV10 relaxation, 3 runs (9 atoms): from 10 s (225 k-points, 4 steps) to 15 s (144 k-points, 7 steps) on 16 vCPUs, summing to 36 s.", "Our DFT code, r²SCAN+rVV10 relaxation, 2 runs (9 atoms): 10 s (98 k-points, 2 steps) and 27 s (49 k-points, 6 steps) on 4 vCPUs.", "Our DFT code, r²SCAN+rVV10 single point with band energies, 2 runs (9 atoms, 288 k-points): 23 s (bands at 170 k-points) and 36 s (bands at 351 k-points) on 16 vCPUs (Intel Xeon).", "Our DFT code, r²SCAN+rVV10 single point with band energies, 2 runs (9 atoms, 288 k-points): 18 s (bands at 18 k-points) and 22 s (bands at 30 k-points) on 4 vCPUs (AMD EPYC).", "Our DFT code, r²SCAN+rVV10 single point with density of states (9 atoms, 144 k-points, 1,152-point k-mesh for the density of states): 17 s on 16 vCPUs (AMD EPYC).", "Our DFT code, r²SCAN+rVV10+SOC single point with density of states (9 atoms, 144 k-points, 1,152-point k-mesh for the density of states): 1.8 min on 16 vCPUs (AMD EPYC).", "Our DFT code, r²SCAN+rVV10+SOC single point with band energies (9 atoms, 144 k-points, bands at 11 k-points): 27 s on 16 vCPUs (Intel Xeon).", "Together these used 82 vCPU-minutes."]}}